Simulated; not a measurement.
{"title": "On NiF₂(110), one Ni atom takes 1 I in exchange for the surface's halide", "sort": "ligand exchange", "process": "A model of a step in thermal atomic layer etching. Materials and reagents are varied systematically, so this pair needn't be a known or workable etch.", "surface": "NiF₂(110). The reacting atom is one of the top Ni atoms, chosen for its low coordination. It starts with 5 F as neighbours, of which no F is terminal.", "notation": "Each energy is that of its equation's right side less the left, so it's negative where energy is released. What isn't in square brackets is a gas.", "series": [{"series": "On fluorides and fluorinated surfaces, a metal atom takes 1 I in exchange for the surface's halide", "what_changes": "the surface", "here": "NiF₂(110)"}, {"series": "On the (110) face of a rutile difluoride, a metal atom takes 1 I in exchange for the surface's halide", "what_changes": "the compound", "here": "NiF₂"}, {"series": "On NiF₂(110), one Ni atom takes 1 of an anionic ligand in exchange for the surface's halide", "what_changes": "the ligand", "here": "I"}, {"series": "On NiF₂(110), one Ni atom takes one I after another", "what_changes": "their number", "here": 1}], "method": {"slab": "The slab was cut from the crystal, at r²SCAN+rVV10's lattice, as a stoichiometric and nonpolar one whose ending the learned potential PET-MAD chose. Both its sides were relaxed in r²SCAN+rVV10 before its lowest atoms were held. Its ions start in high spin, in an antiferromagnetic order. The searches for lower electronic states keep that order, and no Hubbard U is used. For this record DFT relaxed all but the 30 held atoms of the slab's 108 (Ni₃₆F₇₂), in a periodic cell of 11.26 by 11.26 Å at 109° (1.20 nm²) that is 30 Å high.", "dft": "Plane-wave PAW DFT in our DFT code, with a cutoff of 570 eV (around which the plane waves fade out), the Γ point alone, Gaussian smearing of 0.02 eV and a dipole correction. Each gas is one molecule in a box, at the same cutoff. Structures were converged on r²SCAN+rVV10's own forces, to 0.03 eV/Å unless a doubt says otherwise, by our optimiser, in which a learned potential only chooses the next point. Each energy is then a single point with a search for lower electronic states, magnetic ones included. The values in HSE06-D3(BJ), rev-vdW-DF2, RPBE and ωB97M-V are such single points on r²SCAN+rVV10's structures, and not those methods' own minima or saddles. RPBE has no dispersion term, so can put a state that dispersion binds, as it does a large adsorbed molecule, far too high.", "search": "Each changed surface was searched with the potential PET-MAD-S 1.6, learned from r²SCAN without spin, with D3(BJ) added, in 144 to 528 relaxations from random starts, short hot dynamics, ligands placed anew and hops of anions. That potential was shown Mg in place of Ni, and Zn for the reacting atom. The lowest forms were then annealed and ranked again by a second learned potential, for further starts. Only forms in which every ligand is whole and bonded to the reacting atom, and no other metal atom has moved by over 1.6 Å, were counted. Those counts include a deeper search, from new starts and with more moves of anions, for the surface without its Ni atom and 2 F. The vacancy was also searched without the limit on moves. More starts were then made from these states' forms and their relatives' (with other ligands, or more or fewer, on this slab or a like one), and most were first relaxed and ranked with a second learned potential. Such a start led DFT to the given form of [the surface without its Ni atom and 2 F]. This record's counts and times leave out that ranking, and the starts that weren't kept. Molecules' shapes and spins were searched with the learned potential OrbMol-v2. DFT relaxed the lowest one or few of each, and its own lowest is given. A lower form may exist.", "crystal": "The bulk crystal is NiF₂ in the space group P4_2/mnm, relaxed in r²SCAN+rVV10, with a 5×5×7 mesh of k-points. It starts as an antiferromagnet, and its largest moment in μB ends at 1.8 in HSE06-D3(BJ), 1.6 in RPBE, 1.6 in rev-vdW-DF2, 1.7 in r²SCAN+rVV10 and 1.8 in ωB97M-V."}, "known_errors": ["This sort missed our check against the temperatures at which chlorosilanes and TiCl₄ begin to etch fluoride powders, which tests only an order. Over 17 cases, the energy of an atom's whole removal from one flat face in r²SCAN+rVV10 put 28 of 38 like pairs (74%) in the measured order, where the mark was 75% and chance gives 50%. Those cases rest on seven slabs, and no other ligand or sort of surface was tested.", "A search with twice the effort and another seed led DFT to a form of one of the changed surfaces over 0.1 eV lower in 11 of 46 repeated cases (by up to 1.33 eV). Those repeats were made without any deeper search. On halides, slabs with 1.5 to 2.1 times the atoms changed 12 cases' energies by 0.076 eV on average (2.1% of their mean size), and by at most 0.22. VASP, on the same structures and where it found the same total moments, changed 26 cases' energies by 0.035 eV on average (1.3% of their mean size), and by at most 0.18. A finer k-mesh changed 24 cases' energies by 0.007 eV on average (0.2% of their mean size), and by at most 0.08.", "With two or more ligands on the atom, one search alone can miss a far lower form. ", "Molecules and crystals passed our check of the changes between like cases, against measured or tabulated enthalpies, which include the vibrations that these energies lack. r²SCAN+rVV10's mean errors, with their shares of the enthalpies' mean size, were 0.17 eV (5%) for 19 sublimations of halides, 0.10 eV (9%) for 13 gaseous dimers and adducts, 0.31 eV (33%) for 9 gas reactions that each exchange two to four F for Cl (half of it from InF₃ alone) and 0.33 eV (35%) for 4 reactions that form gaseous acetylacetonates. In the first two groups its values mostly lie above the enthalpies. On r²SCAN+rVV10's structures the four shares were 4, 8, 50 and 52% in HSE06-D3(BJ); 11, 10, 39 and 46% in rev-vdW-DF2; 43, 42, 41 and 53% in RPBE; 4, 5, 35 and 24% in ωB97M-V.", "Energies are electronic ones, extrapolated to no smearing, with no zero-point, thermal or entropy terms and no spin–orbit coupling. They hold for this slab and coverage, and the slab's size wasn't varied for this case.", "These are differences between minima. No barrier was calculated, nor any decomposition of the ligands, and each gas is the one written molecule, though some would condense or form larger ones."], "values": [{"quantity": "energy to take up the last ligand from its acid", "definition": "[the starting surface] + HI → [the surface with 1 I on its Ni atom and 1 F fewer] + HF", "eV": {"r²SCAN+rVV10": -0.42, "HSE06-D3(BJ)": -0.49, "rev-vdW-DF2": -0.62, "RPBE": -0.31, "ωB97M-V": -0.41}, "agreement": "The 4 methods with dispersion agree on the sign, and span 0.21 eV, or 50% of r²SCAN+rVV10's value. RPBE, without dispersion, has the same sign as r²SCAN+rVV10."}, {"quantity": "energy for the atom to leave with its ligands", "definition": "[the surface with 1 I on its Ni atom and 1 F fewer] → [the surface without its Ni atom and 2 F] + NiFI", "eV": {"r²SCAN+rVV10": 5.14, "HSE06-D3(BJ)": 4.76, "rev-vdW-DF2": 3.8, "RPBE": 2.14, "ωB97M-V": 5.19}, "agreement": "The 4 methods with dispersion agree on the sign, and span 1.39 eV, or 27% of r²SCAN+rVV10's value. RPBE, without dispersion, has the same sign as r²SCAN+rVV10."}, {"quantity": "energy for the atom to leave as its plain halide", "definition": "[the starting surface] → [the surface without its Ni atom and 2 F] + NiF₂", "eV": {"r²SCAN+rVV10": 5.49, "HSE06-D3(BJ)": 5.05, "rev-vdW-DF2": 3.97, "RPBE": 2.62, "ωB97M-V": 5.47}, "agreement": "The 4 methods with dispersion agree on the sign, and span 1.52 eV, or 28% of r²SCAN+rVV10's value. RPBE, without dispersion, has the same sign as r²SCAN+rVV10."}, {"quantity": "energy of the whole removal from this site", "definition": "[the starting surface] + HI → [the surface without its Ni atom and 2 F] + NiFI + HF", "eV": {"r²SCAN+rVV10": 4.72, "HSE06-D3(BJ)": 4.26, "rev-vdW-DF2": 3.17, "RPBE": 1.83, "ωB97M-V": 4.78}, "agreement": "The 4 methods with dispersion agree on the sign, and span 1.61 eV, or 34% of r²SCAN+rVV10's value. RPBE, without dispersion, has the same sign as r²SCAN+rVV10."}, {"quantity": "energy of the vacancy's healing", "definition": "[the surface without its Ni atom and 2 F] → [the surface without its Ni atom and 2 F, with its other metal atoms free to change sites]", "eV": {"HSE06-D3(BJ)": -0.96, "rev-vdW-DF2": -0.67, "RPBE": -0.61, "ωB97M-V": -1.03}}, {"quantity": "energy of the whole removal from the bulk crystal", "definition": "[one Ni atom's share of the bulk crystal] + HI → NiFI + HF", "eV": {"r²SCAN+rVV10": 2.76, "HSE06-D3(BJ)": 2.45, "rev-vdW-DF2": 1.65, "RPBE": 0.74, "ωB97M-V": 2.79}, "agreement": "The 4 methods with dispersion agree on the sign, and span 1.14 eV, or 41% of r²SCAN+rVV10's value. RPBE, without dispersion, has the same sign as r²SCAN+rVV10."}, {"quantity": "energy to take up the last ligand from another reagent", "definition": "[the starting surface] + SiI₄ → [the surface with 1 I on its Ni atom and 1 F fewer] + SiFI₃", "eV": {"r²SCAN+rVV10": -0.99, "HSE06-D3(BJ)": -0.86, "rev-vdW-DF2": -1.12, "RPBE": -0.79, "ωB97M-V": -0.99}, "agreement": "The 4 methods with dispersion agree on the sign, and span 0.26 eV, or 26% of r²SCAN+rVV10's value. RPBE, without dispersion, has the same sign as r²SCAN+rVV10."}, {"quantity": "energy of the whole removal from this site by that reagent", "definition": "[the starting surface] + SiI₄ → [the surface without its Ni atom and 2 F] + NiFI + SiFI₃", "eV": {"r²SCAN+rVV10": 4.15, "HSE06-D3(BJ)": 3.89, "rev-vdW-DF2": 2.67, "RPBE": 1.35, "ωB97M-V": 4.21}, "agreement": "The 4 methods with dispersion agree on the sign, and span 1.54 eV, or 37% of r²SCAN+rVV10's value. RPBE, without dispersion, has the same sign as r²SCAN+rVV10."}], "notes": ["The energies of leaving and removal are to the vacancy at the atom's own site. Adding the energy of healing gives them once its neighbours have moved.", "HSE06-D3(BJ)'s values are less sure, since the program warned of the surface without its Ni atom and 2 F (dispersion reference change)."], "states": {"about": "All of these are r²SCAN+rVV10's, unless a key names another method. An atom's number is its place in the cell, and a bonded neighbour is any atom within about 1.3 times the sum of the covalent radii. Atoms' moments are Hirshfeld's. A slab's gap and edges are those of the whole thin slab at its k-points, surface states and underside included, so they aren't the material's own. Where a molecule has no bound empty level, its LUMO is a state of its box. The dipole is the whole cell's, and is positive where its positive end is on top. Numbers differ from state to state. Positions are those of the reacting atom, its ligands and their bonded neighbours, or of the atoms around a vacancy, with the vacuum along +z.", "each": [{"state": "the starting surface", "formula": "Ni₃₆F₇₂", "bonded_neighbours_Å": {"Ni36": "F79 1.94, F92 1.97, F89 1.97, F96 1.97, F82 1.97"}, "bonds_that_tie_it_to_the_surface_Å": {"Ni36": [1.94, 1.97, 1.97, 1.97, 1.97]}, "bader_charges_e": {"Ni36": 1.47}, "moments_muB": {"cell": 0.0, "Ni36": 1.75, "sizes on the other Ni": "1.72 to 1.75"}, "gap_eV": {"r²SCAN+rVV10": 1.68, "HSE06-D3(BJ)": 4.32}, "band_edges_from_the_vacuum_eV": {"r²SCAN+rVV10": {"highest_filled": -7.09, "lowest_empty": -5.41}, "HSE06-D3(BJ)": {"highest_filled": -8.61, "lowest_empty": -4.3}}, "dipole_e_Å": 0.01, "positions_Å": "Ni36 -0.57 4.46 13.76; F79 -0.59 4.43 11.82; F82 -2.53 4.34 13.92; F89 1.39 4.58 13.86; F92 -1.09 6.36 13.86; F96 -0.04 2.57 13.92"}, {"state": "the surface with 1 I on its Ni atom and 1 F fewer", "formula": "Ni₃₆IF₇₁", "other_starts_relaxed_by_dft_lie_higher_by_eV": [0.0, 0.0, 0.0, 0.47], "bonded_neighbours_Å": {"Ni36": "F79 1.99, F92 2.02, F89 2.02, F96 2.02, F82 2.02, I108 2.96"}, "bonds_that_tie_it_to_the_surface_Å": {"Ni36": [1.99, 2.02, 2.02, 2.02, 2.02]}, "ligands'_bonds_to_metal_atoms_Å": ["I: I108–Ni25 2.70, I108–Ni27 2.70, I108–Ni36 2.96"], "rise_from_its_starting_place_Å": 0.03, "bader_charges_e": {"Ni36": 1.39, "I108": -0.39}, "moments_muB": {"cell": 0.0, "Ni36": 1.72, "sizes on the other Ni": "1.69 to 1.75"}, "gap_eV": {"r²SCAN+rVV10": 1.64, "HSE06-D3(BJ)": 3.64}, "band_edges_from_the_vacuum_eV": {"r²SCAN+rVV10": {"highest_filled": -6.92, "lowest_empty": -5.28}, "HSE06-D3(BJ)": {"highest_filled": -7.81, "lowest_empty": -4.17}}, "dipole_e_Å": 0.13, "positions_Å": "Ni25 2.67 6.25 13.87; Ni27 0.07 8.10 13.87; Ni36 -0.41 4.69 13.79; F79 -0.63 4.37 11.83; F82 -2.40 4.49 14.04; F89 1.57 4.63 13.41; F92 -1.10 6.54 13.41; F96 0.05 2.74 14.04; I108 0.84 6.43 15.84"}, {"state": "HI", "formula": "HI", "bonded_neighbours_Å": {"H1": "I2 1.61"}, "bader_charges_e": {"H1": -0.06, "I2": 0.06}}, {"state": "HF", "formula": "HF", "bonded_neighbours_Å": {"H1": "F2 0.92"}, "bader_charges_e": {"H1": 0.72, "F2": -0.72}}, {"state": "the surface without its Ni atom and 2 F", "formula": "Ni₃₅F₇₀", "other_starts_relaxed_by_dft_lie_higher_by_eV": [0.14, 0.14, 0.57], "bonded_neighbours_Å": {"F78": "Ni16 1.91, Ni18 1.91", "F91": "Ni27 1.89, Ni30 1.90", "F88": "Ni25 1.89, Ni35 1.90", "F81": "Ni21 1.89, Ni30 1.90", "F95": "Ni19 1.89, Ni35 1.90", "Ni27": "F91 1.89, F98 1.91, F92 1.96, F89 2.01, F90 2.06", "Ni25": "F88 1.89, F97 1.91, F86 1.96, F89 2.01, F87 2.06", "Ni21": "F81 1.89, F96 1.91, F83 1.96, F80 2.01, F82 2.06"}, "moments_muB": {"cell": -2.0, "sizes on the other Ni": "1.72 to 1.76"}, "gap_eV": {"r²SCAN+rVV10": 1.38, "HSE06-D3(BJ)": 4.0}, "dipole_e_Å": 0.45, "positions_Å": "Ni21 -3.81 2.78 13.78; Ni25 2.66 6.13 13.78; Ni27 -0.04 8.06 13.78; F78 -0.59 4.43 11.79; F81 -2.70 4.29 13.97; F88 1.55 4.61 13.94; F91 -1.11 6.51 13.94; F95 -0.04 2.39 13.97"}, {"state": "NiFI", "formula": "NiIF", "bonded_neighbours_Å": {"Ni1": "F2 1.72, I3 2.34"}, "bader_charges_e": {"Ni1": 0.94, "F2": -0.65, "I3": -0.29}, "moments_muB": {"molecule": 2.0, "Ni1": 1.56, "I3": 0.28, "F2": 0.16}, "homo_lumo_gap_eV": {"r²SCAN+rVV10": 1.99, "HSE06-D3(BJ)": 3.35}, "positions_Å": "Ni1 8.02 8.26 8.17; F2 8.08 9.71 9.10; I3 7.93 6.29 6.91"}, {"state": "NiF₂", "formula": "NiF₂", "bonded_neighbours_Å": {"Ni1": "F3 1.70, F2 1.70"}, "bader_charges_e": {"Ni1": 1.26, "F3": -0.63}, "moments_muB": {"molecule": 2.0, "Ni1": 1.64, "F2": 0.18, "F3": 0.18}}, {"state": "the surface without its Ni atom and 2 F, with its other metal atoms free to change sites", "formula": "Ni₃₅F₇₀", "other_starts_relaxed_by_dft_lie_higher_by_eV": [0.0], "bonded_neighbours_Å": {"Ni27": "F91 1.92, F78 1.94, F81 1.98, F99 1.99, F97 2.00", "F78": "Ni27 1.94, Ni16 2.00, Ni18 2.00", "F91": "Ni27 1.92, Ni30 1.92", "F81": "Ni30 1.97, Ni27 1.98, Ni21 2.00", "Ni35": "F74 1.94, F85 1.96, F99 1.96, F93 1.99, F97 1.99", "Ni19": "F95 1.92, F98 1.96, F80 2.02, F94 2.04, F64 2.05, F99 2.05", "Ni25": "F89 1.89, F88 1.92, F86 1.97, F87 2.02, F97 2.03", "F88": "Ni25 1.92, Ni23 1.96"}, "moments_muB": {"cell": -2.0, "sizes on the other Ni": "1.72 to 1.77"}, "gap_eV": {"r²SCAN+rVV10": 1.51, "HSE06-D3(BJ)": 4.19}, "dipole_e_Å": 0.5}, {"state": "SiI₄", "formula": "SiI₄", "bonded_neighbours_Å": {"Si1": "I5 2.44, I3 2.44, I2 2.44, I4 2.44"}, "bader_charges_e": {"Si1": 2.04, "I5": -0.51}}, {"state": "SiFI₃", "formula": "SiI₃F", "bonded_neighbours_Å": {"Si1": "F2 1.58, I5 2.42, I3 2.42, I4 2.42"}, "bader_charges_e": {"Si1": 2.5, "F2": -0.87, "I5": -0.54}}]}, "run_times": ["r²SCAN+rVV10 relaxation in our DFT code, with the learned potential PET-MAD choosing the steps, 12 runs (105 to 108 atoms): 235 to 772 s each on 16 vCPUs (AMD EPYC, AMD EPYC 9755, Intel Xeon).", "r²SCAN+rVV10 single point in our DFT code, with a search for lower electronic states, 12 runs (105 to 108 atoms): 123 to 336 s each on 16 vCPUs (AMD EPYC, AMD EPYC 9755, Intel Xeon, Intel Xeon 6975P-C).", "search for low forms with the learned potential PET-MAD and D3(BJ), 6 runs (105 to 108 atoms): 972 to 3,221 s each on 16 vCPUs (AMD EPYC, Intel Xeon).", "rev-vdW-DF2 single point in our DFT code, with a search for lower electronic states, 4 runs (105 to 108 atoms): 88 to 186 s each on 16 vCPUs (AMD EPYC, AMD EPYC 9755, Intel Xeon).", "RPBE single point in our DFT code, with a search for lower electronic states, 4 runs (105 to 108 atoms): 66 to 189 s each on 16 vCPUs (AMD EPYC 9755, AMD EPYC 9R45, Intel Xeon, Intel Xeon 6975P-C).", "HSE06-D3(BJ) single point in our DFT code, with a search for lower electronic states, 2 runs (105 to 108 atoms): 355 to 1,352 s each on 16 vCPUs (AMD EPYC, Intel Xeon).", "ωB97M-V single point in our DFT code, with a search for lower electronic states, 2 runs (105 to 108 atoms): 1,122 to 6,798 s each on 16 vCPUs (AMD EPYC, Intel Xeon).", "anneals by molecular dynamics, and relaxations with a learned potential, and not DFT, 3 runs (105 to 108 atoms): 107 to 120 s each on one shared H100.", "HSE06-D3(BJ) single point in our DFT code, with a search for lower electronic states, 2 runs (105 to 108 atoms): 22 to 24 s each on one H100.", "ωB97M-V single point in our DFT code, with a search for lower electronic states, 2 runs (105 to 108 atoms): 47 to 57 s each on one H100.", "search for a molecule's low forms with the learned potential OrbMol-v2, 6 runs (2 to 5 atoms): 9 to 18 s each on 8 vCPUs (AMD EPYC).", "r²SCAN+rVV10 relaxation of a molecule in our DFT code, with the learned potential OrbMol-v2 choosing the steps, 6 runs (2 to 5 atoms): 12 to 284 s each on 16 vCPUs (AMD EPYC, Intel Xeon).", "r²SCAN+rVV10 single point of a molecule in our DFT code, with a search for lower electronic states, 6 runs (2 to 5 atoms): 32 to 348 s each on 8 vCPUs (AMD EPYC, AMD EPYC 9755).", "rev-vdW-DF2 single point of a molecule in our DFT code, with a search for lower electronic states, 6 runs (2 to 5 atoms): 18 to 102 s each on 8 vCPUs (AMD EPYC, AMD EPYC 9755).", "RPBE single point of a molecule in our DFT code, with a search for lower electronic states, 6 runs (2 to 5 atoms): 9 to 34 s each on 8 vCPUs (AMD EPYC, AMD EPYC 9755).", "HSE06-D3(BJ) single point of a molecule in our DFT code, with a search for lower electronic states, 2 runs (2 atoms): 19 to 23 s each on 8 vCPUs (AMD EPYC).", "ωB97M-V single point of a molecule in our DFT code, with a search for lower electronic states, 2 runs (2 atoms): 66 to 90 s each on 8 vCPUs (AMD EPYC).", "HSE06-D3(BJ) single point of a molecule in our DFT code, with a search for lower electronic states (3 atoms): 29 s on one H100.", "ωB97M-V single point of a molecule in our DFT code, with a search for lower electronic states (3 atoms): 279 s on one H100.", "HSE06-D3(BJ) single point of a molecule in our DFT code, with a search for lower electronic states, 3 runs (3 to 5 atoms): 11 to 17 s each on one H200.", "ωB97M-V single point of a molecule in our DFT code, with a search for lower electronic states, 3 runs (3 to 5 atoms): 18 to 20 s each on one H200.", "r²SCAN+rVV10 single point of the bulk crystal in our DFT code, with a search for lower electronic states (6 atoms): 13 s on 16 vCPUs (Intel Xeon).", "rev-vdW-DF2 single point of the bulk crystal in our DFT code, with a search for lower electronic states (6 atoms): 5 s on 16 vCPUs (AMD EPYC).", "RPBE single point of the bulk crystal in our DFT code, with a search for lower electronic states (6 atoms): 11 s on 16 vCPUs (AMD EPYC).", "HSE06-D3(BJ) single point of the bulk crystal in our DFT code, with a search for lower electronic states (6 atoms): 12 s on one H100.", "ωB97M-V single point of the bulk crystal in our DFT code, with a search for lower electronic states (6 atoms): 13 s on one H100."]}